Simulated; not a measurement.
{"formula": "Fe2O3", "space_group": "Cmcm", "property": "surface energy and band edges", "of": {"face": "(0 0 1)", "termination": "half a plane of FeO, with O at 1.25 Å beneath it as cut"}, "method": {"name": "r²SCAN+U (U = 2.5 eV on Fe) on a slab, with HSE06 for the band edges that are marked so", "program": "dft", "known_error": "Magnets with a gap are untested, and on ten faces of other crystals ionisation energies were on average 0.8 eV too low in r²SCAN and 0.4 eV off in HSE06, and up to 1.7 and 1.1 too low. No slab in those tests had a U."}, "notes": ["The slab was started in the crystal's magnetic order, and no other was tried at the face.", "The band edges are the crystal's own, and leave out the face's states in the gap.", "The moments are sizes, for each element's outermost atoms, however deep those lie. Each is within a sphere whose radius is about 0.4 of its atom's shortest bond, so a change in that bond at the face changes the value by that alone.", "The cut leaves half of one plane on each side, and a face that ends in a whole plane can have very different values.", "With a U, the d or f electrons at a face may have several states, and no other was sought.", "The slab is bare and stoichiometric. A learned potential (PET-OMat) chose its cut and starting positions, from which r²SCAN+U relaxed it, with its middle held. A reconstruction may have been missed.", "The remaining notes are on the crystal's structure and ground state.", "In our tests on oxides, the gap in r²SCAN with a U missed measured ones by 0.5 eV on average, and was about as often too wide as too narrow.", "r²SCAN+U can choose the wrong magnetic order, or give one to a crystal that really has none."], "caution": "Some of these results are doubtful; see the notes after them.", "structure": {"cell": {"a": 2.816, "b": 9.438, "c": 7.19}, "sites": [["Fe", "4a", 0, 0, 0], ["Fe", "4c", 0, 0.2461, 0.25], ["O", "4c", 0, 0.8963, 0.25], ["O", "8f", 0, 0.3616, 0.5761]], "relaxed_in": "r²SCAN+U (U = 2.5 eV on Fe)", "starting_structure": "a calculated one from the Materials Project", "slab": {"atoms": 60, "thickness_A": 21.6, "surface_cell": {"a": 2.82, "b": 9.44, "gamma": 90.0}}}, "values": {"surface_energy_J_per_m2": null, "ionisation_energy_eV": 6.27, "electron_affinity_eV": 4.71, "ionisation_energy_hse06_eV": 6.9, "electron_affinity_hse06_eV": 4.6, "gap_at_face_eV": 1.1, "filled_surface_states_above_valence_top_eV": 0.46, "tensile_surface_stress_averaged_over_directions_N_per_m": -2.9, "outer_atoms_move_out_from_slab_middle_A": {"Fe": -0.52, "O": -0.04}, "moment_within_spheres_of_topmost_atoms_μB": {"Fe": 3.78}, "their_moment_within_spheres_in_the_crystal_μB": {"Fe": 3.91}}, "measured": ["Measured on Fe2O3 (α, R-3c): electron affinity 4.5 eV.", "Measured on Fe2O3 (hematite (alpha, corundum type), R-3c): ionisation energy 6.6 eV (film, photoelectron spectroscopy)."], "ground_state": {"method": "r²SCAN+U", "program": "dft", "energy_above_hull_meV_per_atom": 176, "magnetic_order": "ferrimagnetic"}, "notes_on_the_results": {"notes": ["Relaxed in a learned potential, the crystal would itself distort in this face's cell. That may have lowered the surface energy by up to 0.11 J/m², so it isn't given as a value. The slab's free planes may have distorted too, so its other values are less sure.", "Relaxing forms new Fe–O bonds of 1.99 Å in place of severed ones.", "The cut breaks 22.6 Fe–O (2.05 to 2.14 Å) bonds per nm², besides 7.5 Fe–O (2.59 Å) contacts, for the two new faces together.", "The remaining notes are on the crystal's structure and ground state.", "The crystal lies 176 meV per atom above another structure of this formula, a measured one (COD 2101167) in space group R-3c.", "Its opposed Fe moments are equal, as in an antiferromagnet, and it counts as ferrimagnetic only because no symmetry relates their sites."]}, "run_times": {"this_property": ["The learned potential PET-OMat, first guess at the structure, which DFT may not use (10 atoms): 15 s on 4 vCPUs (AMD EPYC).", "The learned potential PET-OMat, screening and relaxations of candidate slabs, 3 runs (at most 96 atoms): from 64 s (1 face) to 4.9 min (13 faces) on 16 vCPUs, summing to 7.3 min.", "r²SCAN+U relaxation in a fixed cell (40 atoms, 12 k-points, spin-polarised, cell with vacuum, 6 steps): 2.6 min on 4 vCPUs (Intel Xeon 6975P-C).", "r²SCAN+U single point, 3 runs (spin-polarised): from 10 s (10 atoms, 144 k-points) to 52 s (40 atoms, 16 k-points, cell with vacuum) on 4 vCPUs, summing to 86 s.", "r²SCAN+U single point (10 atoms, 2,480 k-points, spin-polarised): 91 s on 16 vCPUs (AMD EPYC).", "r²SCAN+U relaxation in a fixed cell, 9 runs (spin-polarised, cell with vacuum): from 26 s (40 atoms, 12 k-points, 6 steps) to 26 min (80 atoms, 39 k-points, 10 steps) on 16 vCPUs, summing to 55 min.", "r²SCAN+U single point, 15 runs (spin-polarised): from 19 s (40 atoms, 12 k-points, cell with vacuum) to 25 min (50 atoms, 80 k-points, cell with vacuum) on 16 vCPUs, summing to 1.7 h.", "r²SCAN+U single point, 2 runs (10 atoms, spin-polarised): 17 s (256 k-points) and 23 s (192 k-points) on 4 vCPUs (Intel Xeon).", "r²SCAN+U single point with band energies, 2 runs (60 atoms, bands at 27 k-points, spin-polarised, cell with vacuum): 2.0 min (16 k-points) and 5.3 min (30 k-points) on 16 vCPUs (Intel Xeon).", "r²SCAN+U single point with band energies (10 atoms, 96 k-points, bands at 1 k-point, spin-polarised): 11 s on 4 vCPUs (Intel Xeon).", "HSE06 single point with band energies (10 atoms, 96 k-points, bands at 4 k-points, spin-polarised): 20 s on 16 vCPUs (AMD EPYC).", "HSE06 single point, 3 runs (spin-polarised, cell with vacuum): from 2.4 min (20 atoms, 64 k-points) to 4.1 min (40 atoms, 10 k-points) on 16 vCPUs (Intel Xeon), summing to 10 min.", "Together these used 49 vCPU-hours.", "These runs were for 4 cuts of its faces together."]}}